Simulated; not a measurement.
{"formula": "Ba4Ga4SnSe12", "space_group": "P-42_1c", "property": "band gap", "method": {"name": "HSE06, without phonons or spin–orbit coupling, but for the values that name the coupling", "program": "dft", "known_error": "In our tests on 150 semiconductors to which it gave 1 to 4 eV, HSE06 missed the measured gap by 0.3 eV on average, and was up to about 1 eV too narrow in ionic ones."}, "notes": ["The change that spin–orbit coupling makes to the gap is from HSE06 made self-consistent with it.", "HSE06's band edges weren't searched for again with the coupling, so its gap with that may really be narrower.", "In our tests on 16 gaps under 4 eV, HSE06 with the coupling was 0.2 eV narrower than measured on average, and it can be 1 eV narrower in an ionic crystal."], "caution": "The crystal's structure or ground state is in some doubt; see the notes after the results.", "structure": {"cell": {"a": 13.663, "c": 6.487}, "sites": [["Ba", "8e", 0.0207, 0.3062, 0.4534], ["Ga", "8e", 0.1431, 0.7556, 0.9477], ["Sn", "2a", 0, 0, 0], ["Se", "8e", 0.0138, 0.6417, 0.9559], ["Se", "8e", 0.0919, 0.8947, 0.7422], ["Se", "8e", 0.1961, 0.794, 0.2924]], "relaxed_in": "r²SCAN+rVV10", "starting_structure": "a measured one from the Crystallography Open Database"}, "values": {"band_gap_eV": 2.43, "gap_type": "direct", "valence_top_at": "Γ", "conduction_bottom_at": "Γ", "least_direct_gap_eV": 2.43, "band_gap_with_spin_orbit_eV": 2.29, "least_direct_gap_with_spin_orbit_eV": 2.29}, "measured": ["Measured: band gap 2.16 eV (tetragonal)."], "ground_state": {"method": "r²SCAN+rVV10", "program": "dft", "energy_above_hull_meV_per_atom": 0, "band_gap_eV": 1.93, "band_gap_with_spin_orbit_eV": 1.8, "magnetic_order": "none"}, "notes_on_the_results": {"notes": ["The remaining notes are on the crystal's structure and ground state.", "The ground state's band edges weren't searched for again with spin–orbit coupling, so its gap with that may be too wide."]}, "run_times": {"this_property": ["HSE06 single point with band energies (42 atoms, 4 k-points, bands at 6 k-points): 2.6 min on 32 vCPUs (AMD EPYC).", "HSE06 single point (42 atoms, 4 k-points): 38 s on 32 vCPUs (AMD EPYC).", "HSE06+SOC single point (42 atoms, 4 k-points): 4.8 min on 32 vCPUs (AMD EPYC).", "Together these used 4.3 vCPU-hours."]}}